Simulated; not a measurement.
{"formula": "TaWTeSe3", "space_group": "Pm", "property": "band gap", "method": {"name": "HSE06, without phonons or spin–orbit coupling", "program": "dft", "known_error": "We have no test on such magnets, and in our tests on 44 magnetic insulators of 3d metals HSE06 missed the measured gap by 0.7 eV on average."}, "notes": ["Whether the gap is direct is judged in the zone of the magnetic cell, which is twice as large as the crystal's primitive cell and folds its bands.", "Spin–orbit coupling, which is left out, may narrow or close this gap.", "In our tests on 257 tellurides, it took 0.2 eV off the gap in the median, and up to 0.6.", "HSE06 with spin–orbit coupling isn't set up here for magnets.", "An atomic sphere holds only a third to three quarters of a 4d or 5d ion's spin.", "The remaining notes are on the crystal's structure and ground state.", "The ground state's two gaps alone don't show whether spin–orbit coupling has inverted the bands.", "r²SCAN+rVV10 can choose the wrong magnetic order, or give one to a crystal that really has none."], "caution": "Some of these results are doubtful; see the notes after them.", "values": {"band_gap_eV": 0.47, "gap_type": "indirect", "least_direct_gap_eV": 0.64, "band_gap_with_spin_orbit_eV": null, "sizes_of_the_largest_moments_within_atomic_spheres_μB": {"W": 0.28}}, "structure": {"cell": {"a": 5.967, "b": 3.442, "c": 6.929, "beta": 106.43}, "sites": [["Ta", "1a", 0, 0, 0], ["W", "1b", 0.471, 0.5, 0.001], ["Te", "1a", 0.7391, 0, 0.2766], ["Se", "1a", 0.5726, 0, 0.7658], ["Se", "1b", 0.0696, 0.5, 0.7468], ["Se", "1b", 0.2362, 0.5, 0.2541]], "relaxed_in": "r²SCAN+rVV10", "starting_structure": "a calculated one, made by putting other elements into a structure from the Materials Project or the Crystallography Open Database and relaxing it with the learned potential PET-OMat"}, "ground_state": {"method": "r²SCAN+rVV10", "program": "dft", "energy_above_hull_meV_per_atom": 21, "band_gap_eV": 0.17, "band_gap_with_spin_orbit_eV": 0.07, "magnetic_order": "antiferromagnetic"}, "notes_on_the_results": {"notes": ["HSE06 can hold up moments and open a false gap in a compound of a 4d or 5d metal that is really a metal, as many ruthenates and molybdates are."]}, "run_times": {"this_property": ["HSE06 single point with band energies, 3 runs (12 atoms, 3×3×3 k-mesh, spin-polarised): from 82 s (bands at 10 k-points) to 1.8 min (bands at 15 k-points) on 16 vCPUs (AMD EPYC), summing to 4.7 min.", "PBEsol+U single point (12 atoms, 16 k-points, spin-polarised): 12 s on 4 vCPUs (AMD EPYC).", "HSE06 single point (12 atoms, 3×3×3 k-mesh, spin-polarised): 51 s on 16 vCPUs (AMD EPYC).", "Together these used 89 vCPU-minutes."]}}